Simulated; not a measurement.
{"formula": "AuAl", "space_group": "P2_1/m", "property": "surface energy and work function", "of": {"face": "(1 1 0)", "termination": "Al, with Al at 0.10 Å and 2 Au at 0.81 Å beneath it as cut"}, "method": {"name": "r²SCAN on a slab", "program": "dft", "known_error": "In our r²SCAN tests, work functions were 0.2 eV too low on average and up to 0.7 (37 faces of 16 crystals), and five elements' mean surface energies within 21% of measurement; compounds' are untested."}, "notes": ["The surface stress is rough: in our test on one face of a metal, it went from 0.8 to 1.9 N/m with the mesh and the thickness.", "The slab is bare and stoichiometric. A learned potential (PET-OMat) chose its cut and starting positions, from which r²SCAN relaxed it. A reconstruction may have been missed, and no other thickness was tried.", "The values leave out spin–orbit coupling."], "values": {"surface_energy_J_per_m2": 0.99, "work_function_eV": 4.26, "tensile_surface_stress_averaged_over_directions_N_per_m": -0.1, "outer_atoms_move_out_from_slab_middle_A": {"Al": -0.38}}, "structure": {"cell": {"a": 6.339, "b": 3.378, "c": 6.403, "beta": 92.9}, "sites": [["Au", "2e", 0.1879, 0.25, 0.5068], ["Au", "2e", 0.3084, 0.25, 0.9769], ["Al", "2e", 0.5475, 0.25, 0.3212], ["Al", "2e", 0.9193, 0.25, 0.8196]], "relaxed_in": "r²SCAN", "starting_structure": "a calculated one from the Materials Project", "slab": {"atoms": 32, "thickness_A": 11.9, "surface_cell": {"a": 6.4, "b": 7.18, "gamma": 87.4}}}, "ground_state": {"method": "r²SCAN", "program": "dft", "energy_above_hull_meV_per_atom": 0, "magnetic_order": "none"}, "notes_on_the_results": {"notes": ["The cut breaks 17.4 Au–Al (2.59 to 2.75 Å), 4.4 Al–Al (2.93 to 3.00 Å) and 4.4 Au–Au (2.92 to 2.96 Å) bonds per nm², for the two new faces together."]}, "run_times": {"this_property": ["The learned potential PET-OMat, first guess at the structure, which DFT may not use (8 atoms): 8 s on 4 vCPUs (Intel Xeon).", "The learned potential PET-OMat, screening and relaxations of candidate slabs, 3 runs (at most 112 atoms): from 62 s (1 face) to 4.3 min (14 faces) on 16 vCPUs (AMD EPYC), summing to 7.2 min.", "r²SCAN relaxation in a fixed cell, 5 runs (cell with vacuum): from 60 s (24 atoms, 66 k-points, 5 steps) to 13 min (48 atoms, 36 k-points, 13 steps) on 16 vCPUs (AMD EPYC), summing to 23 min.", "r²SCAN single point, 10 runs: from 11 s (8 atoms, 1,584 k-points) to 3.0 min (48 atoms, 72 k-points, cell with vacuum) on 16 vCPUs, summing to 8.9 min.", "Together these used 10 vCPU-hours.", "These runs were for 5 cuts of its faces together."]}}